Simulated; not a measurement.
{"formula": "Rb2Pb(SeO3)2", "space_group": "R-3m", "property": "refractive index and optical absorption", "method": {"name": "r²SCAN with spin–orbit coupling, by independent particles, with the shift that would give HSE06's gap without the coupling, and without excitons, local fields or phonons", "program": "dft", "known_error": "In our tests it missed 15 measured gaps of compounds of Tl, Pb or Bi by 0.4 eV on average, mostly too low, and eight refractive indices were 4% too high."}, "notes": ["Each transition is smeared by 0.1 eV, which limits how well an onset is placed.", "Local fields, which are strong in a molecule or a molecular ion, would lower the index most along its bonds, and can halve the birefringence.", "The remaining notes are on the crystal's structure and ground state.", "The gap in r²SCAN is typically 20 to 30% too narrow, by our tests.", "With spin–orbit coupling a gap in r²SCAN is usually too narrow, so it needn't be nearer the real one than the gap without."], "values": {"refractive_index_at_long_wavelengths": 1.85, "electronic_permittivity": 3.42, "refractive_index_at_589_nm": 1.89, "refractive_index_at_589_nm_by_polarisation": {"across c": 1.94, "along c": 1.8}, "birefringence_at_long_wavelengths": 0.121, "birefringence_at_589_nm": 0.132, "abbe_number": 26, "onset_of_direct_absorption_at_1_per_μm_eV": 4.45, "onset_above_band_gap_eV": 0.45, "onset_of_direct_absorption_at_10_per_μm_eV": 4.54, "direct_absorption_at_589_nm_per_μm": 0, "efficiency_of_an_ideal_solar_cell_0.5_μm_thick_by_direct_absorption_percent": 0.0}, "structure": {"cell": {"a": 5.963, "c": 20.373}, "sites": [["Rb", "6c", 0, 0, 0.198], ["Pb", "3a", 0, 0, 0], ["Se", "6c", 0, 0, 0.3828], ["O", "18h", 0.1496, 0.8504, 0.5826]], "relaxed_in": "r²SCAN", "starting_structure": "a calculated one, made by putting other elements into a structure from the Materials Project or the Crystallography Open Database and relaxing it with the learned potential PET-OMat"}, "ground_state": {"method": "r²SCAN", "program": "dft", "energy_above_hull_meV_per_atom": 0, "magnetic_order": "none"}, "notes_on_the_results": {"notes": ["Every transition is moved up by 0.83 eV, which without the coupling would make the least direct gap 4.77 eV, as in HSE06. The coupling narrows r²SCAN's least direct gap by 0.32 eV, to 3.61 eV, which the shift makes 4.45 eV. It narrows r²SCAN's band gap by 0.34 eV, and the same change turns the 4.33 eV in HSE06 into 4.00 eV.", "The polarisations' onsets lie close together: their spread, from where one reaches 1 per μm to where all do, is 0.01 eV.", "Up to 11 eV, the mean ε₂, smoothed by 0.1 eV, has 5 peaks, of which the lowest in energy and the most prominent are 2.4 at 4.7 eV, 4.3 at 6.2 eV, 3.7 at 7.0 eV and 2.7 at 9.9 eV.", "Without the coupling, by the same functional and shift, absorption would reach 1 per μm at 4.85 eV, which is 0.52 eV above its band gap of 4.33 eV; the spread between polarisations would be 0.16 eV; the index at 589 nm would be 1.87; the Abbe number would be 29.7; a film's efficiency would be 0.0%."]}, "run_times": {"this_property": ["r²SCAN single point (11 atoms, 4×4×4 k-mesh): 12 s on 4 vCPUs (Intel Xeon).", "HSE06 single point with band energies (11 atoms, 25 k-points, bands at 5 k-points): 12 s on 16 vCPUs (AMD EPYC).", "r²SCAN+SOC single point with band energies (11 atoms, 4×4×4 k-mesh, with a search for the band edges over many further k-points): 6 s on 16 vCPUs (AMD EPYC).", "r²SCAN+SOC single point with independent-particle optics (11 atoms, 108 k-points, 6,912-point k-mesh for the optics, 184 bands): 4.6 min on 16 vCPUs (AMD EPYC).", "r²SCAN single point with independent-particle optics (11 atoms, 108 k-points, 6,912-point k-mesh for the optics, 92 bands): 50 s on 16 vCPUs (AMD EPYC).", "r²SCAN single point with independent-particle optics (11 atoms, 108 k-points, 92 bands, k·p interpolation between the k-points): 34 s on 4 vCPUs (Intel Xeon).", "Together these used 95 vCPU-minutes."]}}